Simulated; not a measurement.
{"material": "amorphous SiO₂/largely crystalline HfO₂ with an oxide layer of 75% Sc and 25% Nb", "family": "dipole layers between amorphous silica and largely crystalline hafnia", "design": {"dopant": "Sc", "codopant": "Nb", "share": 25}, "added_cations_1e14_per_cm2": {"Nb": 1.81, "Sc": 5.44}, "method": "Learned potentials made this structure. NEP89 quenched the two films, and PET-MAD relaxed them, and then, with every mass set to 25 u, melted the middle of the stack at 5000 K, held it at 3200 K for 4.5 ps, cooled it to 1400 K in 9 ps and then to 100 K, and relaxed it. r²SCAN at 500 eV (PAW, Γ point, dipole correction) then relaxed it for up to 12 steps, towards 0.12 eV/Å. Atoms tagged 0 stayed where the potentials put them, and those tagged 2 moved as one body. The undoped stacks' and crystalline oxides' values were calculated beforehand in the DFT code, with the same PAW files. A threshold shift is the vacuum step of a blank, which is the same stack with a layer of HfO₂, less this stack's.", "check_against_measurements": "This method missed its check: for six elements, differences between mean shifts were 0.32 V off, where 0.25 was allowed and predicting no change gives 0.44. That supports a large change's direction, and not its size. The other quantities are unchecked. No measured shift was compared for Nb. Measured with Sc alone, in other stacks: −0.05 V for a whole film of its oxide, with fixed charge taken out (Adachi et al., ECS Transactions 11(4), 157, 2007).", "limits": "There is no silicon channel, gate metal or fixed charge, and the layer was put at the interface by hand. The potentials have no explicit long-range electrostatics. PET-MAD's energies favour large dipoles more than r²SCAN's do, so it probably exaggerates differences between layers. The slab's free faces can set its gap. The melt's height is fixed by an assumed volume for each oxide, which the added thickness mostly repeats.", "note": "This is one small glass. Its step scatters from glass to glass by 0.6 to 1.2 V, depending on the layer, so only the mean of many is a prediction. A state's shares are as the DFT code divides it among the atoms, and another division would give other shares.", "zero_of_the_shifts": "The blank only adds HfO₂ to HfO₂, which should shift nothing, yet its vacuum step lies 0.26 ± 0.05 V from that of the stack with no layer, for an unknown cause. So the zero of these shifts is unsure by about that much, and those from the blank were mostly more negative than the measured ones. This layer's mean shift is negative from the blank and positive from the stack with no layer, so the calculation doesn't show which way it moves a threshold.", "threshold_shift_of_all_cells_V": {"mean": -0.209, "standard_error": 0.058, "cells": 128, "mean_from_the_stack_with_no_layer": 0.055}, "r2SCAN": {"vacuum_step_hafnia_less_silica_eV": -0.652, "slab_gap_eV": 3.132, "highest_filled_state_shares": {"O": 0.95, "Si": 0.0, "Hf": 0.04, "Nb": 0.0, "Sc": 0.01}, "lowest_empty_state_shares": {"O": 0.31, "Si": 0.02, "Hf": 0.02, "Nb": 0.62, "Sc": 0.03}, "threshold_shift_V": -0.493, "largest_force_left_eV_per_angstrom": 0.063, "dopants": {"Nb": {"effective_coordination_number": 5.16, "oxygen_bond_angstrom": 1.945, "share_of_its_oxygens_on_Si": 0.45, "share_of_its_oxygens_on_Hf": 0.45}, "Sc": {"effective_coordination_number": 5.02, "oxygen_bond_angstrom": 2.075, "share_of_its_oxygens_on_Si": 0.24, "share_of_its_oxygens_on_Hf": 0.72}}, "Si_O_Si_bridges": 43, "oxygens_on_one_Si": 10, "O_O_bonds": 0}, "structure_from_the_learned_potentials": {"cell_angstrom": [10.5, 10.5, 29.0], "elements": "O O O O O O O O O Si O O Si Si O Si Si Si O O O O O O O Si O O O O O Si O O O O O O O O O O Si Si Si O Si O O O Si O O O Si Si O O Si Si Si O Si O Si Si O O Si O Si Si O Hf O O Hf Hf Hf O O Hf Hf O O O O Hf O O O O Hf Hf Hf Hf Hf O O O O Hf Hf O O O Hf O Hf O O O Hf Hf O O Hf O O Hf O Hf O O O Hf Hf O O O O O O Hf O O O O O O O O O O O O Nb Sc O O O O O Nb Sc O O O Sc O Sc Sc O O Sc O", "tags": "0110111011010100010100100010011100100001110011011111110100010000010011112111221212211112112211111122211222221222112122222212122111112212221211111111111111111111111111", "positions_angstrom": [[2.528, 2.356, 7.841], [1.756, 8.456, 13.6], [9.327, 0.223, 10.76], [9.384, 2.866, 5.568], [3.002, 3.014, 11.872], [1.822, 5.65, 13.23], [1.892, 8.231, 17.636], [5.701, 1.542, 8.226], [5.11, 1.976, 10.848], [2.368, 8.409, 9.764], [9.777, 0.232, 5.837], [2.588, 7.671, 11.212], [1.121, 2.605, 8.615], [9.239, 2.856, 13.989], [4.651, 5.591, 5.298], [5.046, 5.304, 8.452], [5.757, 1.38, 6.613], [9.893, 9.498, 9.847], [10.267, 6.33, 7.653], [7.812, 2.958, 14.785], [6.161, 8.542, 7.955], [0.676, 4.146, 8.458], [2.391, 0.256, 14.62], [8.3, 8.687, 6.286], [2.06, 7.514, 8.439], [2.782, 2.344, 6.222], [7.151, 0.376, 12.25], [6.246, 7.569, 5.512], [6.214, 5.723, 7.42], [9.286, 8.079, 10.378], [1.062, 9.422, 10.072], [0.345, 5.092, 12.741], [2.756, 3.814, 5.534], [6.211, 10.37, 6.139], [7.512, 2.093, 10.167], [10.495, 1.789, 7.773], [9.468, 9.701, 8.292], [2.093, 6.323, 6.129], [4.251, 1.66, 6.0], [3.808, 9.065, 9.325], [1.249, 2.048, 10.092], [6.0, 8.489, 10.641], [6.706, 8.83, 6.459], [8.045, 3.649, 6.154], [6.925, 9.901, 13.542], [8.888, 2.302, 12.479], [3.29, 5.213, 6.117], [7.401, 6.428, 11.416], [0.913, 1.59, 12.615], [4.8, 6.633, 9.335], [4.118, 1.839, 12.102], [5.632, 4.003, 9.272], [7.952, 10.249, 14.726], [9.954, 6.321, 12.2], [1.117, 7.121, 7.167], [8.213, 1.266, 11.407], [1.428, 1.684, 5.573], [7.371, 4.934, 5.326], [9.78, 4.975, 8.42], [1.45, 2.672, 11.572], [6.162, 5.963, 5.815], [6.855, 2.518, 6.178], [9.676, 9.382, 6.721], [8.59, 4.231, 7.594], [10.389, 1.69, 6.141], [5.214, 8.222, 9.251], [3.717, 4.89, 7.647], [0.492, 8.458, 6.476], [6.295, 7.519, 11.917], [9.198, 5.438, 9.845], [5.993, 2.427, 9.588], [8.949, 6.592, 10.947], [3.581, 9.138, 23.702], [3.419, 3.927, 17.467], [1.845, 5.336, 18.011], [1.843, 0.372, 18.041], [1.832, 2.737, 23.272], [1.832, 7.986, 23.269], [0.052, 4.289, 18.406], [7.084, 6.697, 23.638], [5.526, 3.159, 17.695], [3.581, 5.322, 22.171], [5.332, 7.985, 23.27], [6.07, 1.359, 15.893], [6.73, 5.117, 16.334], [0.472, 9.876, 16.181], [7.0, 5.541, 19.873], [0.085, 0.072, 22.171], [3.535, 7.294, 14.942], [8.961, 5.591, 18.11], [0.08, 3.888, 23.695], [5.331, 9.452, 21.882], [1.813, 1.693, 19.555], [5.294, 1.78, 19.504], [5.237, 6.861, 19.568], [0.121, 9.473, 18.21], [7.209, 4.343, 18.226], [8.833, 8.412, 18.056], [0.083, 6.698, 23.638], [3.583, 1.448, 23.644], [1.832, 4.201, 21.88], [7.066, 9.415, 18.486], [1.978, 6.803, 19.485], [8.834, 9.456, 21.878], [1.834, 1.475, 21.69], [8.835, 6.727, 21.684], [8.832, 2.735, 23.265], [0.083, 9.139, 23.696], [8.788, 1.673, 19.53], [7.079, 3.886, 23.691], [5.329, 1.473, 21.684], [7.083, 1.446, 23.635], [8.908, 6.99, 19.569], [2.181, 8.864, 15.644], [5.332, 6.724, 21.686], [0.066, 2.839, 19.812], [5.33, 2.736, 23.265], [8.831, 4.204, 21.877], [8.838, 1.476, 21.682], [0.081, 5.321, 22.17], [1.834, 6.723, 21.686], [7.082, 0.07, 22.169], [0.008, 0.276, 19.887], [3.582, 3.889, 23.697], [4.218, 4.65, 15.706], [7.081, 5.321, 22.17], [3.582, 0.071, 22.175], [0.142, 5.54, 20.037], [5.416, 0.214, 18.29], [5.663, 8.019, 17.759], [3.556, 5.64, 20.164], [3.525, 0.429, 20.057], [1.835, 9.45, 21.878], [8.833, 7.988, 23.266], [7.225, 0.278, 20.053], [3.582, 6.696, 23.642], [0.082, 1.447, 23.641], [5.33, 4.203, 21.875], [7.08, 8.054, 19.922], [7.082, 9.137, 23.695], [7.064, 2.816, 19.714], [1.389, 2.901, 17.552], [5.378, 9.975, 14.052], [8.654, 0.411, 17.845], [4.689, 5.63, 18.022], [3.846, 9.739, 16.335], [4.464, 0.752, 15.187], [5.151, 6.411, 16.296], [4.699, 2.065, 13.632], [8.822, 3.071, 17.871], [0.652, 4.077, 11.539], [10.069, 4.266, 13.898], [3.422, 2.129, 16.184], [3.017, 7.086, 13.071], [5.856, 3.462, 15.52], [10.056, 1.908, 15.087], [0.246, 8.01, 19.642], [3.502, 2.842, 19.262], [3.634, 9.653, 18.402], [7.082, 8.354, 13.054], [1.76, 10.356, 12.685], [1.358, 1.364, 16.104], [4.901, 6.885, 12.532], [3.606, 8.107, 19.652], [8.25, 1.202, 15.959], [3.432, 0.376, 11.986]]}, "structure_after_r2SCAN": {"cell_angstrom": [10.5, 10.5, 29.0], "elements": "O O O O O O O O O Si O O Si Si O Si Si Si O O O O O O O Si O O O O O Si O O O O O O O O O O Si Si Si O Si O O O Si O O O Si Si O O Si Si Si O Si O Si Si O O Si O Si Si O Hf O O Hf Hf Hf O O Hf Hf O O O O Hf O O O O Hf Hf Hf Hf Hf O O O O Hf Hf O O O Hf O Hf O O O Hf Hf O O Hf O O Hf O Hf O O O Hf Hf O O O O O O Hf O O O O O O O O O O O O Nb Sc O O O O O Nb Sc O O O Sc O Sc Sc O O Sc O", "tags": "0110111011010100010100100010011100100001110011011111110100010000010011112111221212211112112211111122211222221222112122222212122111112212221211111111111111111111111111", "positions_angstrom": [[2.528, 2.356, 7.841], [1.741, 8.585, 13.292], [9.449, 0.262, 10.74], [9.384, 2.866, 5.568], [3.086, 3.227, 11.586], [1.749, 5.748, 13.244], [1.715, 8.384, 17.322], [5.701, 1.542, 8.226], [5.248, 2.02, 10.836], [2.388, 8.431, 9.715], [9.777, 0.232, 5.837], [2.633, 7.594, 11.074], [1.121, 2.605, 8.615], [9.144, 2.995, 13.756], [4.651, 5.591, 5.298], [5.046, 5.304, 8.452], [5.757, 1.38, 6.613], [9.917, 9.506, 9.827], [10.267, 6.33, 7.653], [7.672, 3.08, 14.429], [6.161, 8.542, 7.955], [0.676, 4.146, 8.458], [2.324, 0.347, 14.365], [8.3, 8.687, 6.286], [2.06, 7.514, 8.439], [2.782, 2.344, 6.222], [7.225, 0.406, 12.098], [6.246, 7.569, 5.512], [6.214, 5.723, 7.42], [9.228, 8.126, 10.312], [1.082, 9.429, 10.049], [0.315, 5.234, 12.644], [2.756, 3.814, 5.534], [6.211, 10.37, 6.139], [7.602, 2.092, 9.994], [10.495, 1.789, 7.773], [9.468, 9.701, 8.292], [2.093, 6.323, 6.129], [4.251, 1.66, 6.0], [3.804, 9.109, 9.255], [1.199, 2.092, 10.111], [5.951, 8.536, 10.624], [6.706, 8.83, 6.459], [8.045, 3.649, 6.154], [6.878, 9.981, 13.402], [8.947, 2.411, 12.241], [3.29, 5.213, 6.117], [7.365, 6.467, 11.362], [1.039, 1.924, 12.674], [4.796, 6.647, 9.314], [4.101, 1.986, 11.944], [5.661, 4.018, 9.249], [7.846, 10.337, 14.62], [9.934, 6.473, 12.128], [1.117, 7.121, 7.167], [8.271, 1.305, 11.268], [1.428, 1.684, 5.573], [7.371, 4.934, 5.326], [9.78, 4.975, 8.42], [1.506, 2.891, 11.497], [6.162, 5.963, 5.815], [6.855, 2.518, 6.178], [9.676, 9.382, 6.721], [8.59, 4.231, 7.594], [10.389, 1.69, 6.141], [5.195, 8.238, 9.231], [3.717, 4.89, 7.647], [0.492, 8.458, 6.476], [6.264, 7.551, 11.883], [9.171, 5.459, 9.825], [6.058, 2.453, 9.536], [8.906, 6.646, 10.888], [3.421, 9.311, 23.282], [3.283, 4.094, 17.089], [1.691, 5.502, 17.601], [1.679, 0.538, 17.65], [1.672, 2.91, 22.852], [1.673, 8.159, 22.849], [-0.096, 4.45, 17.976], [6.924, 6.87, 23.218], [5.366, 3.299, 17.318], [3.421, 5.495, 21.751], [5.172, 8.158, 22.85], [5.989, 1.5, 15.632], [6.604, 5.221, 15.912], [0.321, 10.016, 15.814], [6.862, 5.71, 19.449], [-0.074, 0.245, 21.751], [3.43, 7.447, 14.774], [8.804, 5.718, 17.683], [-0.08, 4.06, 23.275], [5.171, 9.625, 21.462], [1.655, 1.879, 19.153], [5.151, 1.937, 19.093], [5.091, 7.004, 19.16], [-0.076, 9.635, 17.84], [7.054, 4.483, 17.811], [8.667, 8.524, 17.642], [-0.077, 6.871, 23.218], [3.424, 1.62, 23.224], [1.673, 4.374, 21.46], [6.918, 9.543, 18.092], [1.81, 6.971, 19.079], [8.675, 9.629, 21.458], [1.674, 1.648, 21.27], [8.676, 6.9, 21.264], [8.672, 2.908, 22.845], [-0.077, 9.312, 23.276], [8.633, 1.836, 19.147], [6.92, 4.059, 23.271], [5.169, 1.646, 21.264], [6.924, 1.619, 23.215], [8.741, 7.124, 19.15], [2.028, 9.001, 15.35], [5.172, 6.897, 21.266], [-0.098, 3.017, 19.392], [5.171, 2.909, 22.845], [8.672, 4.377, 21.457], [8.678, 1.649, 21.262], [-0.078, 5.494, 21.75], [1.675, 6.896, 21.266], [6.923, 0.243, 21.749], [-0.132, 0.451, 19.5], [3.422, 4.062, 23.277], [4.075, 4.784, 15.318], [6.921, 5.494, 21.75], [3.422, 0.244, 21.755], [-0.018, 5.703, 19.605], [5.242, 0.339, 17.904], [5.589, 8.105, 17.345], [3.39, 5.801, 19.734], [3.36, 0.615, 19.658], [1.675, 9.623, 21.458], [8.674, 8.161, 22.846], [7.049, 0.457, 19.637], [3.422, 6.869, 23.222], [-0.077, 1.62, 23.221], [5.17, 4.376, 21.455], [6.928, 8.23, 19.545], [6.923, 9.31, 23.275], [6.919, 2.986, 19.315], [1.257, 3.064, 17.153], [5.3, 10.115, 13.787], [8.554, 0.516, 17.525], [4.587, 5.748, 17.633], [3.73, 9.814, 16.048], [4.385, 0.833, 15.008], [5.078, 6.545, 15.926], [4.615, 2.228, 13.473], [8.643, 3.174, 17.431], [0.701, 4.285, 11.407], [9.964, 4.402, 13.729], [3.322, 2.23, 15.897], [2.979, 7.139, 12.943], [5.685, 3.572, 15.115], [9.908, 2.042, 14.858], [0.054, 8.176, 19.263], [3.35, 3.009, 18.881], [3.434, 9.824, 18.081], [7.046, 8.407, 13.004], [1.654, 10.565, 12.462], [1.241, 1.511, 15.748], [4.895, 6.895, 12.502], [3.476, 8.258, 19.261], [8.121, 1.408, 15.73], [3.326, 0.575, 11.762]]}, "run_times": ["melt and quench of 2 cells with the learned potential PET-MAD, 64 runs (166 atoms): 2,977 to 4,756 s each on 4 vCPUs (AMD EPYC, Intel Xeon).", "r²SCAN relaxation, 128 runs (166 atoms): 106 to 1,069 s each on 16 vCPUs (AMD EPYC, Intel Xeon).", "HSE06 single point, 4 runs (166 atoms): 467 to 502 s each on 16 vCPUs (AMD EPYC)."]}